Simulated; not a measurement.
{"formula": "Zr2ON2", "space_group": "P1", "property": "electric field gradients and quadrupole couplings", "method": {"name": "r²SCAN", "program": "dft", "known_error": "In our tests on 74 crystals, 83 quadrupole couplings of various elements lay typically 10% from the measured ones, and within 25% four times in five, though small ones can be far off."}, "notes": ["The gradients are for atoms at rest. Vzz is the tensor's principal value of largest size. A coupling is the size of eQVzz/h, for the isotope's tabulated quadrupole moment Q (Stone, IAEA, INDC(NDS)-0833, 2021). A site's number counts its element's sites in the structure's order.", "The remaining notes are on the crystal's structure and ground state.", "The gap in r²SCAN is typically 20 to 30% too narrow, by our tests."], "caution": "Some of these results are doubtful; see the notes after them.", "values": {"sites": {"Zr1": {"Vzz_1e21_V_per_m2": 10.9, "asymmetry": 0.57, "isotope": "91Zr", "quadrupole_coupling_size_MHz": 46.4, "highest_NQR_line_MHz": 13.2}, "Zr2": {"Vzz_1e21_V_per_m2": 10.4, "asymmetry": 0.6, "isotope": "91Zr", "quadrupole_coupling_size_MHz": 44.4, "highest_NQR_line_MHz": 12.6}, "Zr3": {"Vzz_1e21_V_per_m2": -11.3, "asymmetry": 0.59, "isotope": "91Zr", "quadrupole_coupling_size_MHz": 48.0, "highest_NQR_line_MHz": 13.6}, "Zr4": {"Vzz_1e21_V_per_m2": -8.17, "asymmetry": 0.11, "isotope": "91Zr", "quadrupole_coupling_size_MHz": 34.8, "highest_NQR_line_MHz": 10.4}, "Zr5": {"Vzz_1e21_V_per_m2": -9.1, "asymmetry": 0.37, "isotope": "91Zr", "quadrupole_coupling_size_MHz": 38.7, "highest_NQR_line_MHz": 11.3}, "Zr6": {"Vzz_1e21_V_per_m2": 11.3, "asymmetry": 0.63, "isotope": "91Zr", "quadrupole_coupling_size_MHz": 47.9, "highest_NQR_line_MHz": 13.5}, "Zr7": {"Vzz_1e21_V_per_m2": 10.9, "asymmetry": 0.64, "isotope": "91Zr", "quadrupole_coupling_size_MHz": 46.3, "highest_NQR_line_MHz": 13.0}, "Zr8": {"Vzz_1e21_V_per_m2": 11.2, "asymmetry": 0.63, "isotope": "91Zr", "quadrupole_coupling_size_MHz": 47.7, "highest_NQR_line_MHz": 13.4}, "Zr9": {"Vzz_1e21_V_per_m2": -10.5, "asymmetry": 0.36, "isotope": "91Zr", "quadrupole_coupling_size_MHz": 44.5, "highest_NQR_line_MHz": 13.0}, "Zr10": {"Vzz_1e21_V_per_m2": -8.46, "asymmetry": 0.11, "isotope": "91Zr", "quadrupole_coupling_size_MHz": 36.0, "highest_NQR_line_MHz": 10.8}, "Zr11": {"Vzz_1e21_V_per_m2": -8.54, "asymmetry": 0.22, "isotope": "91Zr", "quadrupole_coupling_size_MHz": 36.4, "highest_NQR_line_MHz": 10.8}, "Zr12": {"Vzz_1e21_V_per_m2": 6.69, "asymmetry": 0.25, "isotope": "91Zr", "quadrupole_coupling_size_MHz": 28.5, "highest_NQR_line_MHz": 8.44}, "O1": {"Vzz_1e21_V_per_m2": -1.4, "asymmetry": 0.98, "isotope": "17O", "quadrupole_coupling_size_MHz": 0.866, "highest_NQR_line_MHz": 0.23}, "O2": {"Vzz_1e21_V_per_m2": 1.74, "asymmetry": 0.96, "isotope": "17O", "quadrupole_coupling_size_MHz": 1.07, "highest_NQR_line_MHz": 0.286}, "O3": {"Vzz_1e21_V_per_m2": -1.69, "asymmetry": 0.34, "isotope": "17O", "quadrupole_coupling_size_MHz": 1.05, "highest_NQR_line_MHz": 0.308}, "O4": {"Vzz_1e21_V_per_m2": 0.84, "asymmetry": 0.23, "isotope": "17O", "quadrupole_coupling_size_MHz": 0.518, "highest_NQR_line_MHz": 0.154}, "O5": {"Vzz_1e21_V_per_m2": -1.7, "asymmetry": 0.76, "isotope": "17O", "quadrupole_coupling_size_MHz": 1.05, "highest_NQR_line_MHz": 0.29}, "O6": {"Vzz_1e21_V_per_m2": -1.83, "asymmetry": 0.49, "isotope": "17O", "quadrupole_coupling_size_MHz": 1.13, "highest_NQR_line_MHz": 0.326}, "N1": {"Vzz_1e21_V_per_m2": -0.8, "asymmetry": 0.44, "Vzz_axis": "at 63° to its shortest bond (to Zr)", "isotope": "14N", "quadrupole_coupling_size_MHz": 0.393, "highest_NQR_line_MHz": 0.338}, "N2": {"Vzz_1e21_V_per_m2": -0.76, "asymmetry": 0.61, "Vzz_axis": "towards a neighbouring Zr", "isotope": "14N", "quadrupole_coupling_size_MHz": 0.378, "highest_NQR_line_MHz": 0.341}, "N3": {"Vzz_1e21_V_per_m2": -2.84, "asymmetry": 0.13, "Vzz_axis": "towards a neighbouring Zr", "isotope": "14N", "quadrupole_coupling_size_MHz": 1.4, "highest_NQR_line_MHz": 1.1}, "N4": {"Vzz_1e21_V_per_m2": -2.34, "asymmetry": 0.16, "Vzz_axis": "towards a neighbouring Zr", "isotope": "14N", "quadrupole_coupling_size_MHz": 1.16, "highest_NQR_line_MHz": 0.914}, "N5": {"Vzz_1e21_V_per_m2": -2.84, "asymmetry": 0.16, "Vzz_axis": "towards a neighbouring Zr", "isotope": "14N", "quadrupole_coupling_size_MHz": 1.4, "highest_NQR_line_MHz": 1.11}, "N6": {"Vzz_1e21_V_per_m2": -1.23, "asymmetry": 0.38, "Vzz_axis": "towards a neighbouring Zr", "isotope": "14N", "quadrupole_coupling_size_MHz": 0.606, "highest_NQR_line_MHz": 0.512}, "N7": {"Vzz_1e21_V_per_m2": -1.05, "asymmetry": 0.48, "Vzz_axis": "towards a neighbouring Zr", "isotope": "14N", "quadrupole_coupling_size_MHz": 0.519, "highest_NQR_line_MHz": 0.451}, "N8": {"Vzz_1e21_V_per_m2": -0.66, "asymmetry": 0.71, "Vzz_axis": "at 51° to its shortest bond (to Zr)", "isotope": "14N", "quadrupole_coupling_size_MHz": 0.326, "highest_NQR_line_MHz": 0.303}, "N9": {"Vzz_1e21_V_per_m2": 3.04, "asymmetry": 0.11, "Vzz_axis": "at 82° to its shortest bond (to Zr)", "isotope": "14N", "quadrupole_coupling_size_MHz": 1.5, "highest_NQR_line_MHz": 1.17}, "N10": {"Vzz_1e21_V_per_m2": -2.05, "asymmetry": 0.16, "Vzz_axis": "towards a neighbouring Zr", "isotope": "14N", "quadrupole_coupling_size_MHz": 1.01, "highest_NQR_line_MHz": 0.801}, "N11": {"Vzz_1e21_V_per_m2": -2.61, "asymmetry": 0.23, "Vzz_axis": "towards a neighbouring Zr", "isotope": "14N", "quadrupole_coupling_size_MHz": 1.29, "highest_NQR_line_MHz": 1.04}, "N12": {"Vzz_1e21_V_per_m2": -2.72, "asymmetry": 0.18, "Vzz_axis": "towards a neighbouring Zr", "isotope": "14N", "quadrupole_coupling_size_MHz": 1.34, "highest_NQR_line_MHz": 1.07}}}, "structure": {"cell": {"a": 5.444, "b": 7.016, "c": 9.796, "alpha": 76.57, "beta": 90, "gamma": 89.81}, "sites": [["Zr", "1a", 0, 0, 0], ["Zr", "1a", 0.0029, 0.9967, 0.6673], ["Zr", "1a", 0.0739, 0.546, 0.2431], ["Zr", "1a", 0.0839, 0.5422, 0.5756], ["Zr", "1a", 0.087, 0.538, 0.9111], ["Zr", "1a", 0.4887, 0.2693, 0.7882], ["Zr", "1a", 0.5202, 0.2826, 0.4538], ["Zr", "1a", 0.5234, 0.2851, 0.1192], ["Zr", "1a", 0.5729, 0.7397, 0.2104], ["Zr", "1a", 0.5809, 0.7353, 0.5442], ["Zr", "1a", 0.5874, 0.7362, 0.8772], ["Zr", "1a", 0.9789, 0.0182, 0.3303], ["O", "1a", 0.2255, 0.8884, 0.1892], ["O", "1a", 0.2291, 0.8823, 0.5165], ["O", "1a", 0.2405, 0.8871, 0.8525], ["O", "1a", 0.2629, 0.2441, 0.2927], ["O", "1a", 0.7319, 0.3968, 0.6002], ["O", "1a", 0.7348, 0.3918, 0.934], ["N", "1a", 0.2436, 0.2503, 0.6225], ["N", "1a", 0.246, 0.25, 0.9613], ["N", "1a", 0.3555, 0.5761, 0.4023], ["N", "1a", 0.3572, 0.5742, 0.7378], ["N", "1a", 0.3579, 0.5784, 0.0722], ["N", "1a", 0.7389, 0.0233, 0.1577], ["N", "1a", 0.7405, 0.0212, 0.5024], ["N", "1a", 0.7478, 0.0265, 0.8284], ["N", "1a", 0.7646, 0.3627, 0.2745], ["N", "1a", 0.8517, 0.7096, 0.3804], ["N", "1a", 0.8582, 0.6995, 0.0503], ["N", "1a", 0.8595, 0.6973, 0.7184]], "relaxed_in": "r²SCAN", "starting_structure": "a calculated one from the Materials Project"}, "ground_state": {"method": "r²SCAN", "program": "dft", "energy_above_hull_meV_per_atom": 61, "magnetic_order": "none"}, "notes_on_the_results": {"notes": ["By Löwdin's projections, N3's p orbital along the axis of Vzz holds 1.49 electrons, and the two across it 1.40 each on average; N5's p orbital along the axis of Vzz holds 1.50 electrons, and the two across it 1.40 each on average; N9's p orbital along the axis of Vzz holds 1.37 electrons, and the two across it 1.45 each on average. These counts move charge from anions to cations, so they compare only between sites with like neighbours, and to about 0.03 electron. In our tests an imbalance of under 0.2 electron followed the gradient poorly.", "Where the asymmetry is near 1, Vzz's sign and axis say little.", "The remaining notes are on the crystal's structure and ground state.", "The crystal lies 61 meV per atom above another structure of this formula, one from the Materials Project in space group P1 too but with its atoms arranged differently."]}, "run_times": {"this_property": ["r²SCAN single point with electric field gradients (30 atoms, 120 k-points): 25 s on 16 vCPUs (Intel Xeon).", "r²SCAN single point (30 atoms, 120 k-points): 63 s on 16 vCPUs (Intel Xeon).", "Together these used 23 vCPU-minutes."]}}